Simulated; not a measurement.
{"formula": "KTl2PuF6", "space_group": "P-1", "property": "magnetic ordering temperature, exchange couplings and magnons", "method": {"name": "r²SCAN+U (U = 1 eV on Pu) fit to collinear orders' energies, with a classical Monte Carlo", "program": "The DFT code and UppASD 6.0.2", "known_error": "Our tests had too few crystals with such spins to give its error."}, "notes": ["These values belong to the calculated collinear order, which may well not be the real one, and another order would have others.", "The couplings are from the energies of collinear orders, with the relaxed crystal held. 20 runs were made, in cells of up to 40 atoms. The k-meshes have 24 to 60 points.", "The Curie–Weiss temperature is much rougher than an ordering temperature, and can have the wrong sign where couplings compete.", "With the same couplings, quantum spins S would have mean-field and Curie–Weiss temperatures (S + 1)/S times as large as these classical ones.", "With a U the couplings and magnons may still be too strong. Classical spins order too low, which can hide that in the temperature.", "The remaining notes are on the crystal's structure and ground state.", "An order of f orbitals can distort a crystal far more here than it really does.", "The ground state's two gaps alone don't show whether spin–orbit coupling has inverted the bands.", "With spin–orbit coupling a gap in r²SCAN+U is usually too narrow, unless the bands are inverted, so it needn't be nearer the real one than the gap without.", "r²SCAN+U can choose the wrong magnetic order, or give one to a crystal that really has none."], "caution": "Some of these results are doubtful; see the notes after them.", "values": {"curie_temperature_K": null}, "structure": {"cell": {"a": 6.452, "b": 6.582, "c": 6.627, "alpha": 61.99, "beta": 61.13, "gamma": 61.38}, "sites": [["K", "1a", 0, 0, 0], ["Tl", "2i", 0.2625, 0.2763, 0.2162], ["Pu", "1h", 0.5, 0.5, 0.5], ["F", "2i", 0.1834, 0.3538, 0.804], ["F", "2i", 0.2921, 0.8317, 0.6284], ["F", "2i", 0.3394, 0.6566, 0.1898]], "relaxed_in": "r²SCAN+U (U = 1 eV on Pu)", "starting_structure": "a calculated one from the Alexandria database"}, "ground_state": {"method": "r²SCAN+U", "program": "dft", "energy_above_hull_meV_per_atom": 75, "magnetic_order": "ferromagnetic", "kind_of_order_is_decided_in_this_method": false}, "notes_on_the_results": {"notes": ["Because of the f moments of Pu, none of the figures below is given as a value.", "They are fitted to E = −Σ J e·e over pairs of unit vectors, so a positive J favours parallel spins. There are 7 couplings, out to 9.3 Å, which take in those of longer bonds. Of the couplings, 2 are too small to tell from none, and taken as none. The fit misses the energies by 0.00 meV per spin, where those energies span 0.06 meV per spin. The spins are Pu 5.0 μB, by the orders' net moments. Spin–orbit coupling is left out, and the functional describes the f moments of Pu badly, so what follows may be far from the truth.", "The chief couplings in meV, each with the first atom's number of such neighbours: Pu–Pu +0.01 (2 at 6.45 Å), +0.01 (2 at 6.63 Å), +0.01 (2 at 6.65 Å), 0.00 (2 at 6.65 Å), 0.00 (2 at 6.80 Å).", "All of one atom's couplings add up to: Pu +0.05 meV.", "Cooled in UppASD, the model ends in another collinear order, 0.01 meV per spin below this order. That gain is 34.3% of the cooled state's energy. In that state the Pu–Pu pairs at 6.65 Å that are parallel in this order have a mean cosine of 0.00, and the Pu–Pu pairs at 6.80 Å that are parallel in this order have a mean cosine of −1.00.", "In a classical Monte Carlo (UppASD) the cooled state orders at 0.23 K, against 0.32 K in mean field. That state isn't the collinear order that was calculated. The Curie–Weiss temperature is +0.21 K for these classical spins.", "The remaining notes are on the crystal's structure and ground state.", "The crystal's relaxation began in space group C2/m with 10 atoms in the primitive cell, and didn't keep that symmetry.", "The ground state's moments on plutonium are the spins alone, without the orbital moments that spin–orbit coupling brings. The real moments on plutonium, and their order, may be quite different, or they may vanish.", "The magnetic order is undecided, since the lowest states are too close to rank with confidence.", "The gap depends on the order: in r²SCAN+U and on the same k-points, another state, with opposed spins and no net moment, has a gap that is 0.05 eV wider."]}, "run_times": {"this_property": ["r²SCAN+U single point, 20 runs (spin-polarised): from 14 s (20 atoms, 54 k-points) to 2.9 min (40 atoms, 30 k-points) on 16 vCPUs, summing to 24 min.", "UppASD, classical Heisenberg Monte Carlo temperature scan with the model's ground state (1 spin and 5 couplings per cell, supercells of some thousands of spins): 33 s on 16 vCPUs (AMD EPYC).", "Together these used 6.6 vCPU-hours."]}}